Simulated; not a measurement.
{"material": "amorphous Co₆₂B₂₃Zr₉Mo₆", "nominal_atomic_percent": {"B": 23.0, "Co": 62.0, "Mo": 6.0, "Zr": 9.0}, "how_its_cells_were_made": "The learned potential PET-OMat-S 1.0 cooled 4 melts of about 100 atoms (starting temperature 2800 to 3400 K) at 76 to 94 K/ps, with its pressure corrected to DFT's, to 45% of their starting temperature, and then to 300 K in a few ps. VASP, in r²SCAN at one k-point, with collinear spin from a ferromagnetic start, then relaxed each glass's atoms and volume at 0 K. So fast a quench leaves more disorder than a real glass has, and the composition may really crystallise or unmix.", "cell": "Number 3 of 4. One cell's values scatter about the glass's.", "atoms_in_the_cell": {"B": 23, "Co": 61, "Mo": 6, "Zr": 9}, "structure": {"method": "A learned potential's quench, relaxed in r²SCAN by VASP.", "cubic_cell_side_angstrom": 10.219, "positions_angstrom": {"B": [[8.44, 9.68, 1.83], [8.15, 7.88, 9.42], [8.89, 2.72, 2.08], [3.54, 9.59, 0.24], [3.15, 4.99, 9.21], [6.95, 5.73, 6.08], [8.19, 2.8, 5.51], [7.41, 0.51, 4.3], [5.28, 1.97, 1.94], [4.7, 9.31, 3.32], [7.33, 4.36, 0.0], [6.94, 3.11, 7.07], [9.65, 5.8, 8.1], [3.91, 1.0, 8.15], [2.37, 1.21, 2.64], [5.82, 9.92, 6.85], [7.99, 1.63, 9.61], [2.48, 1.66, 9.09], [9.83, 9.93, 4.51], [0.12, 0.22, 7.48], [2.06, 7.96, 4.13], [0.5, 9.92, 9.74], [5.19, 7.34, 8.6]], "Co": [[7.95, 6.76, 7.57], [4.86, 1.14, 10.13], [1.08, 1.34, 4.19], [6.44, 0.15, 2.53], [7.15, 2.42, 3.58], [6.94, 1.36, 5.97], [4.93, 2.33, 6.9], [7.08, 2.32, 1.11], [6.39, 2.91, 9.01], [7.39, 7.85, 1.43], [8.8, 10.11, 8.82], [3.29, 2.54, 1.5], [7.96, 6.77, 4.75], [2.26, 6.05, 5.24], [9.27, 7.02, 2.45], [0.68, 2.22, 1.92], [6.51, 0.76, 8.32], [2.82, 9.95, 4.02], [0.4, 1.62, 8.93], [3.85, 4.17, 5.5], [3.84, 3.02, 8.84], [4.0, 0.31, 1.94], [8.62, 2.18, 7.74], [5.34, 8.7, 0.67], [2.01, 0.68, 0.5], [0.89, 6.85, 0.9], [2.07, 10.06, 8.3], [3.65, 5.84, 3.36], [10.18, 7.78, 4.57], [1.36, 6.44, 3.03], [1.33, 5.95, 9.03], [3.95, 7.96, 4.78], [9.53, 3.16, 3.96], [5.25, 6.38, 1.82], [9.61, 1.33, 5.73], [5.93, 9.57, 4.9], [0.75, 3.89, 5.71], [2.39, 4.64, 7.31], [3.83, 10.01, 6.4], [9.14, 3.33, 0.1], [9.01, 0.93, 3.15], [0.36, 6.33, 6.49], [6.09, 7.76, 3.43], [7.17, 10.1, 0.28], [5.16, 3.84, 3.13], [6.36, 3.8, 5.31], [3.88, 6.8, 9.93], [2.62, 5.36, 1.19], [0.1, 3.91, 8.06], [8.65, 4.65, 6.12], [8.2, 8.92, 3.66], [4.45, 9.27, 8.69], [9.9, 5.44, 4.23], [9.37, 0.93, 0.73], [5.51, 5.83, 4.61], [6.5, 6.39, 9.9], [6.69, 8.64, 8.53], [9.47, 8.62, 0.45], [7.96, 4.51, 8.36], [1.98, 8.43, 9.99], [0.1, 4.63, 1.86]], "Mo": [[5.75, 7.64, 6.42], [1.25, 9.33, 5.85], [9.04, 5.98, 10.17], [0.05, 8.1, 8.27], [1.64, 3.51, 10.06], [3.3, 7.98, 2.1]], "Zr": [[7.6, 4.96, 2.48], [2.93, 7.41, 7.47], [8.29, 9.29, 6.38], [0.76, 9.36, 2.38], [4.63, 1.54, 4.35], [4.95, 4.19, 0.57], [5.24, 5.01, 7.7], [2.11, 1.95, 6.66], [2.14, 3.74, 3.44]]}}, "density": {"method": "The volume that VASP's r²SCAN gave after the learned potential's quench.", "known_error": "Against 31 measured amorphous metals it was 3% high on average, and its root-mean-square error in a change was 9%.", "g_per_cm3": 8.15}}